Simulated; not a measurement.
{"material": "GaAs/MgS₀.₉₃₇₅Se₀.₀₆₂₅ on GaAs(110)", "family": "junctions between semiconductors of different families", "design": {"substrate": "GaAs", "face": "110", "first": "GaAs", "second": "MgS0.9375Se0.0625"}, "junction": "GaAs/MgS₀.₉₃₇₅Se₀.₀₆₂₅ on GaAs(110)", "substrate": "GaAs", "face": "110", "method": "VASP. Each layer is strained to the substrate's lattice and relaxed in r²SCAN+rVV10. Its band edges are HSE06's, plus the shift that spin–orbit coupling gives the valence edge in r²SCAN. A superlattice of the two, relaxed in r²SCAN, lines them up. An alloy's conduction edge is the centre of its lowest unfolded valley. Its valence edge comes from the centre of its cell's three top levels, split again by the standard three-band formula, with its parents' calculated splitting under this strain and the cell's own strength of spin–orbit coupling.", "check_against_measurements": {"summary": "Against 14 measured junctions between families, the barrier for holes missed by 0.38 eV on average and by up to 0.75. Ten have germanium or its tin alloy as one side, six of them from one laboratory, and all ten steps came out too large in size. Only two join a III–V to a II–VI, and both came out about 0.2 eV too small. The other two, with silicon and copper chloride, came out 0.6 eV too small, and silicon-rich layers were left out of these rules after that was seen. Ten were measured on (001), where the offset depends on the interface's make-up, and all were calculated on (110). Barriers for electrons missed by 0.34 on average, their changes were no better than predicting none, and the gaps weren't scored.", "properties": {"barrier for holes": {"bar": "missed, with values 0.38 eV off on average against a bar of 0.34, though its error in a change is 0.17 where predicting no change has 0.49", "least_change_taken_as_resolved": "0.65 eV"}}, "failed": {"barrier for electrons": "an error in a change of 0.34 eV, against a bar of 0.17 and 0.33 for predicting no change"}}, "limits": "The atoms are at rest and the interfaces abrupt. Each layer is taken as coherent and uniform, whether or not it could be grown so. This method's gaps are mostly too small, by up to about 0.3 eV in cubic III–V compounds, 0.5 in cubic II–VI ones and 0.9 in ZnO, so it can close a narrow gap that is really open. Real interfaces between families mix and dope each other, which is left out. Against the centre of the top levels in cells of 256 atoms, in r²SCAN without spin–orbit coupling, an alloy's valence edge was mostly within 0.04 eV, but up to 0.12 too low in alloys of very unlike anions, whose highest, partly localised level lay up to 0.18 above it. The small cell also mixes the valleys, so the conduction edge can lie 0.3 eV above the cell's lowest level, and is then uncertain by about 0.1.", "definition": "A barrier is the step in energy that a carrier meets in passing from the first layer into the second, as the mean of the superlattice's two interfaces. For electrons it is the second layer's conduction edge less the first's, and for holes the first layer's valence edge less the second's.", "barriers_eV": {"HSE06": {"electrons": 0.509, "holes": 2.471}, "HSE06 with spin–orbit coupling": {"electrons": 0.509, "holes": 2.527}}, "alignment_as_calculated": "of type I, with both carriers in the first layer, though its smaller barrier is near enough to zero for the method's error to change the type", "first_layer": {"material": "GaAs", "cell": "four atoms", "unstrained_a_by_Vegards_law_A": 5.651, "mean_strain_in_plane_percent": 0.0, "strain_along_growth_axis_percent": -0.0, "mean_tensile_stress_in_plane_GPa": -0.0, "mean_bond_lengths_A": {"Ga–As": 2.447}, "band_gap_eV": {"HSE06": 1.412, "HSE06 with spin–orbit coupling": 1.304}, "HSE06_valleys_above_conduction_edge_eV": {"Γ": [-0.0], "L": [0.35, 0.35, 0.35, 0.35], "Δ": [0.62, 0.62, 0.62], "X": [0.65, 0.65, 0.65]}, "r2SCAN_splitting_of_top_two_valence_bands_eV": 0.0, "structure_before_relaxing": {"cell_A": [[3.996, 0.0, 0.0], [0.0, 5.651, 0.0], [0.0, 0.0, 3.996]], "symbols": ["Ga", "As", "Ga", "As"], "positions_A": [[0.0, 0.0, 0.999], [0.0, 1.413, 2.997], [1.998, 2.826, 2.997], [1.998, 4.238, 0.999]]}, "structure_after_relaxing": {"cell_A": [[3.996, 0.0, 0.0], [0.0, 5.651, 0.0], [0.0, 0.0, 3.996]], "symbols": ["Ga", "As", "Ga", "As"], "positions_A": [[0.0, 0.0, 0.999], [0.0, 1.413, 2.997], [1.998, 2.826, 2.997], [1.998, 4.238, 0.999]]}}, "second_layer": {"material": "MgS0.9375Se0.0625", "cell": "one special quasirandom structure of 32 atoms", "unstrained_a_by_Vegards_law_A": 5.665, "mean_strain_in_plane_percent": -0.25, "strain_along_growth_axis_percent": 0.27, "mean_tensile_stress_in_plane_GPa": -0.2, "mean_bond_lengths_A": {"Mg–S": 2.446, "Mg–Se": 2.533}, "band_gap_eV": {"HSE06": 4.392, "HSE06 with spin–orbit coupling": 4.34}, "HSE06_valleys_above_conduction_edge_eV": {"Γ": [0.0], "X": [0.32, 0.32, 0.31], "Δ": [0.52, 0.52, 0.51], "L": [1.73, 1.72, 1.7, 1.7]}, "splitting_of_top_two_valence_bands_from_its_parents_under_this_strain_eV": 0.018, "small_cells_own_highest_level_above_the_valence_edge_eV": 0.011, "structure_before_relaxing": {"cell_A": [[7.992, 0.0, 0.0], [0.0, 11.302, 0.0], [0.0, 0.0, 8.023]], "symbols": ["Mg", "S", "Mg", "S", "Mg", "S", "Mg", "S", "Mg", "S", "Mg", "S", "Mg", "S", "Mg", "S", "Mg", "S", "Mg", "S", "Mg", "S", "Mg", "S", "Mg", "S", "Mg", "S", "Mg", "S", "Mg", "Se"], "positions_A": [[0.0, 0.0, 1.003], [0.0, 1.413, 3.009], [1.998, 2.826, 3.009], [1.998, 4.238, 1.003], [0.0, 0.0, 5.015], [0.0, 1.413, 7.02], [1.998, 2.826, 7.02], [1.998, 4.238, 5.015], [0.0, 5.651, 1.003], [0.0, 7.064, 3.009], [1.998, 8.476, 3.009], [1.998, 9.889, 1.003], [0.0, 5.651, 5.015], [0.0, 7.064, 7.02], [1.998, 8.476, 7.02], [1.998, 9.889, 5.015], [3.996, 0.0, 1.003], [3.996, 1.413, 3.009], [5.994, 2.826, 3.009], [5.994, 4.238, 1.003], [3.996, 0.0, 5.015], [3.996, 1.413, 7.02], [5.994, 2.826, 7.02], [5.994, 4.238, 5.015], [3.996, 5.651, 1.003], [3.996, 7.064, 3.009], [5.994, 8.476, 3.009], [5.994, 9.889, 1.003], [3.996, 5.651, 5.015], [3.996, 7.064, 7.02], [5.994, 8.476, 7.02], [5.994, 9.889, 5.015]]}, "structure_after_relaxing": {"cell_A": [[7.992, 0.0, 0.0], [0.0, 11.302, 0.0], [0.0, 0.0, 8.033]], "symbols": ["Mg", "S", "Mg", "S", "Mg", "S", "Mg", "S", "Mg", "S", "Mg", "S", "Mg", "S", "Mg", "S", "Mg", "S", "Mg", "S", "Mg", "S", "Mg", "S", "Mg", "S", "Mg", "S", "Mg", "S", "Mg", "Se"], "positions_A": [[0.001, 0.023, 1.004], [0.013, 1.415, 3.022], [1.998, 2.842, 3.022], [1.998, 4.224, 1.013], [0.06, 0.034, 5.045], [0.006, 1.443, 7.039], [1.998, 2.856, 7.029], [1.997, 4.255, 5.018], [0.001, 5.619, 1.006], [0.015, 7.057, 2.981], [1.998, 8.502, 2.988], [1.998, 9.908, 0.991], [0.0, 5.675, 4.998], [0.013, 7.026, 7.043], [1.998, 8.457, 7.051], [1.999, 9.86, 5.033], [3.996, 0.024, 1.003], [3.983, 1.415, 3.021], [5.994, 2.808, 3.031], [5.993, 4.212, 1.013], [3.939, 0.034, 5.044], [3.99, 1.443, 7.038], [5.994, 2.852, 7.005], [5.993, 4.258, 5.005], [3.994, 5.619, 1.005], [3.98, 7.058, 2.98], [5.994, 8.437, 2.934], [5.994, 9.907, 0.995], [3.994, 5.676, 4.997], [3.983, 7.026, 7.043], [5.994, 8.403, 7.108], [5.995, 9.861, 5.031]]}}, "superlattice_before_relaxing": {"cell_A": [[7.992, 0.0, 0.0], [0.0, 11.302, 0.0], [0.0, 0.0, 32.05]], "symbols": ["Ga", "As", "Ga", "As", "Ga", "As", "Ga", "As", "Ga", "As", "Ga", "As", "Ga", "As", "Ga", "As", "Ga", "As", "Ga", "As", "Ga", "As", "Ga", "As", "Ga", "As", "Ga", "As", "Ga", "As", "Ga", "As", "Ga", "As", "Ga", "As", "Ga", "As", "Ga", "As", "Ga", "As", "Ga", "As", "Ga", "As", "Ga", "As", "Ga", "As", "Ga", "As", "Ga", "As", "Ga", "As", "Ga", "As", "Ga", "As", "Ga", "As", "Ga", "As", "Mg", "S", "Mg", "S", "Mg", "S", "Mg", "S", "Mg", "S", "Mg", "S", "Mg", "S", "Mg", "S", "Mg", "S", "Mg", "S", "Mg", "S", "Mg", "S", "Mg", "S", "Mg", "S", "Mg", "S", "Mg", "Se", "Mg", "S", "Mg", "S", "Mg", "S", "Mg", "S", "Mg", "S", "Mg", "S", "Mg", "S", "Mg", "S", "Mg", "S", "Mg", "S", "Mg", "S", "Mg", "S", "Mg", "S", "Mg", "S", "Mg", "S", "Mg", "Se"], "positions_A": [[0.0, 0.0, 0.999], [0.0, 1.413, 2.997], [1.998, 2.826, 2.997], [1.998, 4.238, 0.999], [0.0, 0.0, 4.995], [0.0, 1.413, 6.993], [1.998, 2.826, 6.993], [1.998, 4.238, 4.995], [0.0, 0.0, 8.991], [0.0, 1.413, 10.989], [1.998, 2.826, 10.989], [1.998, 4.238, 8.991], [0.0, 0.0, 12.987], [0.0, 1.413, 14.984], [1.998, 2.826, 14.984], [1.998, 4.238, 12.987], [0.0, 5.651, 0.999], [0.0, 7.064, 2.997], [1.998, 8.476, 2.997], [1.998, 9.889, 0.999], [0.0, 5.651, 4.995], [0.0, 7.064, 6.993], [1.998, 8.476, 6.993], [1.998, 9.889, 4.995], [0.0, 5.651, 8.991], [0.0, 7.064, 10.989], [1.998, 8.476, 10.989], [1.998, 9.889, 8.991], [0.0, 5.651, 12.987], [0.0, 7.064, 14.984], [1.998, 8.476, 14.984], [1.998, 9.889, 12.987], [3.996, 0.0, 0.999], [3.996, 1.413, 2.997], [5.994, 2.826, 2.997], [5.994, 4.238, 0.999], [3.996, 0.0, 4.995], [3.996, 1.413, 6.993], [5.994, 2.826, 6.993], [5.994, 4.238, 4.995], [3.996, 0.0, 8.991], [3.996, 1.413, 10.989], [5.994, 2.826, 10.989], [5.994, 4.238, 8.991], [3.996, 0.0, 12.987], [3.996, 1.413, 14.984], [5.994, 2.826, 14.984], [5.994, 4.238, 12.987], [3.996, 5.651, 0.999], [3.996, 7.064, 2.997], [5.994, 8.476, 2.997], [5.994, 9.889, 0.999], [3.996, 5.651, 4.995], [3.996, 7.064, 6.993], [5.994, 8.476, 6.993], [5.994, 9.889, 4.995], [3.996, 5.651, 8.991], [3.996, 7.064, 10.989], [5.994, 8.476, 10.989], [5.994, 9.889, 8.991], [3.996, 5.651, 12.987], [3.996, 7.064, 14.984], [5.994, 8.476, 14.984], [5.994, 9.889, 12.987], [0.001, 0.023, 16.987], [0.013, 1.415, 19.005], [1.998, 2.842, 19.005], [1.998, 4.224, 16.997], [0.06, 0.034, 21.028], [0.006, 1.443, 23.023], [1.998, 2.856, 23.013], [1.997, 4.255, 21.001], [0.001, 5.619, 16.99], [0.015, 7.057, 18.965], [1.998, 8.502, 18.971], [1.998, 9.908, 16.974], [0.0, 5.675, 20.981], [0.013, 7.026, 23.027], [1.998, 8.457, 23.034], [1.999, 9.86, 21.016], [3.996, 0.024, 16.986], [3.983, 1.415, 19.005], [5.994, 2.808, 19.014], [5.993, 4.212, 16.997], [3.939, 0.034, 21.028], [3.99, 1.443, 23.022], [5.994, 2.852, 22.989], [5.993, 4.258, 20.988], [3.994, 5.619, 16.989], [3.98, 7.058, 18.964], [5.994, 8.437, 18.917], [5.994, 9.907, 16.978], [3.994, 5.676, 20.98], [3.983, 7.026, 23.026], [5.994, 8.403, 23.091], [5.995, 9.861, 21.015], [0.001, 0.023, 25.021], [0.013, 1.415, 27.039], [1.998, 2.842, 27.039], [1.998, 4.224, 25.03], [0.06, 0.034, 29.062], [0.006, 1.443, 31.056], [1.998, 2.856, 31.046], [1.997, 4.255, 29.035], [0.001, 5.619, 25.023], [0.015, 7.057, 26.998], [1.998, 8.502, 27.005], [1.998, 9.908, 25.008], [0.0, 5.675, 29.014], [0.013, 7.026, 31.06], [1.998, 8.457, 31.068], [1.999, 9.86, 29.05], [3.996, 0.024, 25.02], [3.983, 1.415, 27.038], [5.994, 2.808, 27.048], [5.993, 4.212, 25.03], [3.939, 0.034, 29.061], [3.99, 1.443, 31.055], [5.994, 2.852, 31.022], [5.993, 4.258, 29.022], [3.994, 5.619, 25.022], [3.98, 7.058, 26.997], [5.994, 8.437, 26.95], [5.994, 9.907, 25.012], [3.994, 5.676, 29.013], [3.983, 7.026, 31.06], [5.994, 8.403, 31.125], [5.995, 9.861, 29.048]]}, "superlattice_after_relaxing": {"cell_A": [[7.992, 0.0, 0.0], [0.0, 11.302, 0.0], [0.0, 0.0, 32.05]], "symbols": ["Ga", "As", "Ga", "As", "Ga", "As", "Ga", "As", "Ga", "As", "Ga", "As", "Ga", "As", "Ga", "As", "Ga", "As", "Ga", "As", "Ga", "As", "Ga", "As", "Ga", "As", "Ga", "As", "Ga", "As", "Ga", "As", "Ga", "As", "Ga", "As", "Ga", "As", "Ga", "As", "Ga", "As", "Ga", "As", "Ga", "As", "Ga", "As", "Ga", "As", "Ga", "As", "Ga", "As", "Ga", "As", "Ga", "As", "Ga", "As", "Ga", "As", "Ga", "As", "Mg", "S", "Mg", "S", "Mg", "S", "Mg", "S", "Mg", "S", "Mg", "S", "Mg", "S", "Mg", "S", "Mg", "S", "Mg", "S", "Mg", "S", "Mg", "S", "Mg", "S", "Mg", "S", "Mg", "S", "Mg", "Se", "Mg", "S", "Mg", "S", "Mg", "S", "Mg", "S", "Mg", "S", "Mg", "S", "Mg", "S", "Mg", "S", "Mg", "S", "Mg", "S", "Mg", "S", "Mg", "S", "Mg", "S", "Mg", "S", "Mg", "S", "Mg", "Se"], "positions_A": [[0.003, 0.064, 1.055], [-0.001, 1.578, 2.976], [1.998, 2.994, 3.004], [1.998, 4.335, 0.982], [0.0, 0.158, 4.979], [0.0, 1.57, 6.982], [1.998, 2.984, 7.002], [1.998, 4.396, 5.005], [0.0, 0.157, 8.984], [0.0, 1.568, 10.984], [1.998, 2.983, 11.006], [1.998, 4.394, 9.003], [0.0, 0.172, 12.992], [-0.001, 1.505, 15.026], [1.998, 2.877, 14.922], [1.998, 4.404, 13.01], [0.003, 5.706, 1.069], [-0.002, 7.237, 2.977], [1.998, 8.653, 2.989], [1.998, 9.988, 0.953], [-0.0, 5.81, 4.977], [0.0, 7.219, 6.983], [1.998, 8.633, 6.998], [1.998, 10.045, 4.999], [0.0, 5.807, 8.984], [0.0, 7.218, 10.983], [1.998, 8.633, 11.006], [1.998, 10.045, 9.001], [0.0, 5.824, 12.993], [-0.002, 7.163, 15.024], [1.998, 8.536, 14.931], [1.998, 10.054, 13.012], [3.993, 0.064, 1.055], [3.996, 1.578, 2.976], [5.994, 2.998, 2.992], [5.994, 4.335, 0.963], [3.995, 0.158, 4.979], [3.995, 1.57, 6.982], [5.994, 2.983, 6.999], [5.994, 4.394, 5.0], [3.996, 0.157, 8.984], [3.995, 1.568, 10.984], [5.994, 2.982, 11.007], [5.994, 4.393, 9.002], [3.996, 0.172, 12.992], [3.997, 1.505, 15.026], [5.994, 2.882, 14.929], [5.994, 4.404, 13.013], [3.993, 5.706, 1.069], [3.998, 7.237, 2.977], [5.994, 8.66, 3.007], [5.994, 9.994, 0.975], [3.996, 5.81, 4.977], [3.996, 7.219, 6.983], [5.994, 8.632, 7.005], [5.994, 10.048, 5.013], [3.996, 5.807, 8.984], [3.996, 7.218, 10.983], [5.994, 8.632, 11.003], [5.994, 10.046, 9.003], [3.995, 5.824, 12.993], [3.998, 7.163, 15.024], [5.994, 8.54, 14.915], [5.994, 10.056, 13.002], [0.003, -0.112, 17.038], [0.011, 1.29, 19.04], [1.998, 2.696, 18.986], [1.998, 4.106, 16.974], [0.059, -0.094, 21.038], [0.008, 1.291, 23.042], [1.998, 2.703, 23.009], [1.998, 4.094, 20.998], [0.003, 5.526, 17.017], [0.015, 6.893, 19.036], [1.998, 8.318, 18.995], [1.998, 9.758, 16.998], [-0.001, 5.504, 21.034], [0.013, 6.902, 23.039], [1.998, 8.334, 23.009], [1.998, 9.735, 20.999], [3.993, -0.112, 17.038], [3.985, 1.29, 19.04], [5.994, 2.674, 19.0], [5.994, 4.104, 16.99], [3.937, -0.094, 21.037], [3.988, 1.291, 23.042], [5.994, 2.69, 23.003], [5.994, 4.093, 21.0], [3.993, 5.526, 17.017], [3.981, 6.893, 19.036], [5.994, 8.257, 18.909], [5.994, 9.763, 16.969], [3.996, 5.504, 21.034], [3.983, 6.902, 23.039], [5.994, 8.283, 23.057], [5.994, 9.735, 20.978], [0.002, -0.137, 25.027], [0.008, 1.281, 27.024], [1.998, 2.692, 26.995], [1.998, 4.093, 25.006], [0.058, -0.104, 29.04], [0.009, 1.305, 31.054], [1.998, 2.739, 31.016], [1.998, 4.095, 28.985], [0.006, 5.49, 25.028], [0.013, 6.897, 27.022], [1.998, 8.33, 26.988], [1.998, 9.75, 25.001], [-0.0, 5.494, 29.032], [0.015, 6.912, 31.053], [1.998, 8.365, 31.001], [1.998, 9.737, 28.978], [3.994, -0.137, 25.027], [3.988, 1.281, 27.024], [5.994, 2.678, 26.998], [5.994, 4.092, 25.005], [3.938, -0.104, 29.04], [3.987, 1.305, 31.053], [5.994, 2.72, 31.0], [5.994, 4.094, 28.98], [3.99, 5.49, 25.028], [3.983, 6.897, 27.022], [5.994, 8.275, 26.936], [5.994, 9.752, 25.0], [3.996, 5.495, 29.032], [3.981, 6.912, 31.053], [5.994, 8.304, 31.085], [5.994, 9.733, 28.995]]}, "run_times": ["r²SCAN+rVV10 relaxation of a strained layer in VASP, 2 runs (4 to 32 atoms): 31 to 6,221 s each on 16 vCPUs (AMD EPYC).", "r²SCAN and HSE06 levels of a strained layer in VASP, 2 runs (4 to 32 atoms): 118 to 1,231 s each on 16 vCPUs (AMD EPYC, Intel Xeon).", "r²SCAN levels of a strained layer, without and with spin–orbit coupling, in VASP, 2 runs (4 to 32 atoms): 30 to 471 s each on 16 vCPUs (AMD EPYC, Intel Xeon).", "r²SCAN relaxation of the superlattice in VASP (128 atoms): 3,250 s on 60 vCPUs (Intel Xeon)."]}